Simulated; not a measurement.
{"formula": "Sr6CoRu2O12", "space_group": "C2/m", "property": "band gap and magnetic moments under pressure", "method": {"name": "r²SCAN+U (U = 2.3 eV on Co), from cells of slightly less and more volume with the shape and atoms relaxed, at 0 K", "program": "dft", "known_error": "In our tests of r²SCAN on nine mostly stiff crystals without moments, the gap's dE/d ln V was on average 1.0 eV from the measured one and its dE/dP 7 meV per GPa, though a soft crystal's error per GPa can be many times that, and those tests say nothing of a magnet's slopes."}, "notes": ["The remaining notes are on the crystal's structure and ground state.", "r²SCAN+U can choose the wrong magnetic order, or give one to a crystal that really has none."], "caution": "Some of these results are doubtful; see the notes after them.", "structure": {"cell": {"a": 16.597, "b": 5.543, "c": 6.872, "beta": 113.74}, "sites": [["Sr", "4i", 0.1128, 0, 0.7102], ["Sr", "4i", 0.208, 0, 0.2898], ["Sr", "4i", 0.4515, 0, 0.7124], ["Co", "2a", 0, 0, 0], ["Ru", "4i", 0.3337, 0, 0.0008], ["O", "4e", 0.25, 0.25, 0], ["O", "4i", 0.0559, 0, 0.3296], ["O", "4i", 0.2806, 0, 0.6825], ["O", "4i", 0.3858, 0, 0.3172], ["O", "8j", 0.0865, 0.2584, -0.0001]], "relaxed_in": "r²SCAN+U (U = 2.3 eV on Co)", "starting_structure": "a guess, made by putting other elements into another crystal's structure, and relaxing or resizing it with learned potentials"}, "values": {"gap_slope_with_pressure_meV_per_GPa": null, "gap_slope_with_log_volume_eV": null, "least_direct_gap_slope_with_log_volume_eV": null, "log_moment_slope_with_log_volume": 0.19, "hydrostatic_bulk_modulus_GPa": 125}, "ground_state": {"method": "r²SCAN+U", "program": "dft", "energy_above_hull_meV_per_atom": 0, "band_gap_eV": 1.11, "magnetic_order": "antiferromagnetic"}, "notes_on_the_results": {"notes": ["With 2% less and more volume (steps of 0.02 in ln V), and the shape and atoms relaxed, in the same magnetic order, the pressure changes by +2.62 and −2.37 GPa, which is a bulk modulus of 125 GPa. Each 1% of volume changes a by 0.36%, b by 0.35% and c by 0.30%, and the angles too.", "The r²SCAN+U gap changes by −69 meV when squeezed and by +48 meV when stretched. Those make no single slope, as the top of the valence bands moves to another k-point when stretched. The squeezed side alone gives a dE/d ln V of 3.45 eV and the stretched side 2.42, and neither counts as a result.", "The least direct gap is given no slope, since the cell folds the bands of a smaller one.", "The integral of the spin density's size, which is 0.41 μB per atom, changes by −0.40% when squeezed and by +0.38% when stretched, so d ln m/d ln V is 0.19.", "The remaining notes are on the crystal's structure and ground state.", "The crystal has moments on Ru, which has no U, and in our tests on such compounds the gap in r²SCAN+U was typically a third of HSE06's.", "The ground state leaves out spin–orbit coupling, which is strong on Ru, and can change or remove the moments, and with them the order and any gap."]}, "run_times": {"this_property": ["r²SCAN+U relaxation in a fixed cell, 7 runs (42 atoms, 80 k-points, spin-polarised): from 72 s (3 steps) to 2.0 min (5 steps) on 16 vCPUs (AMD EPYC), summing to 11 min.", "r²SCAN+U single point with band energies, 3 runs (42 atoms, 80 k-points, spin-polarised): from 54 s (bands at 28 k-points) to 75 s (bands at 27 k-points) on 16 vCPUs (AMD EPYC), summing to 3.3 min.", "Together these used 3.9 vCPU-hours."]}}